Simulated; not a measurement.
{"step": "Ta(N(CH3)2)5(NH3)* → Ta(N(CH3)2)4(NH3)* + N(CH3)2*", "face": "ε-TaN(10-11)", "about": "Part of a network of reactions for the thermal atomic layer deposition of TaN on itself. The slab was cut from the crystal at rev-vdW-DF2's lattice (a = 5.210, c = 2.913 Å), and is 9.2 Å thick, with its lowest 58% of atoms held and N outermost. In rev-vdW-DF2 it had the lowest surface energy of 12 endings with the film's own formula, of 4 low-index faces that aren't polar, each in its smallest cell. In rev-vdW-DF2's tests of this slab with Cl, CO and an adatom, a finer k-mesh than the energies' moved an energy of adsorption by up to 0.02 eV (0.7%), a wider cell (where the site was the same) by 0.006 eV (0.3%), and more held layers by 0.03 eV (1.1%), where the percentages are of those energies' mean size. Vibrations are taken on a rigid slab, so by the reduced mass the stretch of a bond to one of its N, other than H's, can be a quarter or more too low. The film is taken to be this form of the crystal, though it may grow in another, or be amorphous.", "method": "Plane-wave PAW DFT in our DFT code. rev-vdW-DF2 made the structures and vibrations, from starts that learned potentials proposed, and r²SCAN+rVV10, optB88-vdW and RPBE are single points on those structures. optB88-vdW is close kin to rev-vdW-DF2, so their agreement shows little, and RPBE has no dispersion, so it binds large fragments too weakly. A star marks what is adsorbed. Each fragment is alone in its cell on a clean face, where a film that grows is crowded and rough. Energies are electronic, with no zero-point energy unless they say so. The slab is Ta84N84, with its lowest 98 atoms held, in a cell of 1.96 nm² by 30 Å, with a dipole correction. Its k-mesh is 2×2 shifted for structures and 2×2 shifted for energies, which are extrapolated from a Gaussian smearing of 0.2 eV. Each energy had a search for lower electronic states. rev-vdW-DF2's also tested for a magnet, and the other methods have spin only where it found one. Wavenumbers are with the slab held still, so by the reduced mass the stretch of a bond to one of its atoms is too low, by up to about half where that atom is much the lighter. Reactants and products are each at their lowest found, and apart, from runs that aren't among those timed here. Atoms count as bonded within 1.22 times the sum of their covalent radii plus 0.1 Å, and hollows of different stacking aren't told apart.", "search": "The learned potential PET-MAD began 18 scans and 40 guesses with the bonds half made, and refined the lowest, which it also tried at 24 other places. Another learned potential climbed from 32 copies of the lowest tops. DFT tried 3 of the lowest paths, and a lower one may exist. Moves between sites and conformers are taken to be faster than the step. One calculator jumped between all these structures, which is the likely cause of any warning on its trajectory's energy.", "known_errors": ["Against 15 barriers of small molecules on Ru, Rh, Ir and NiAl, derived from measurements (three are those of functionals that match molecular beams, one of them RPBE), the mean absolute error was 0.41 eV (46% of the mean size) in rev-vdW-DF2, 0.50 (55%) in r²SCAN+rVV10, 0.35 (39%) in optB88-vdW and 0.16 (18%) in RPBE. On average rev-vdW-DF2 put the 7 from the gas 0.56 eV (77%) too low, the 5 splittings on the surface 0.29 eV (31%) too low and the 3 recombinations 0.28 eV (22%) too high. In rev-vdW-DF2, 29 differences between them of over 0.2 eV (0.87 on average) were 58% off, and 86% had the right sign. So rev-vdW-DF2 missed our pass mark (0.2 eV and 25%, with differences under 50% off and 85% right in sign). RPBE met it. Trends between faces are barely tested. No measured case had a halogen, a precursor or a large ligand, or was on Mo or a silicide.", "In all 26 whole reactions that were checked against tabulated enthalpies (of metal halides, carbonyls and RuO₄), all four methods put the way from the gaseous precursor to the film too far uphill, by a mean 1.6 to 1.9 eV a molecule (47% to 57% of the mean size). Their spread doesn't show this error, and how it's shared among the steps is unknown.", "A random 162 steps were searched again on PET-MAD alone, about three times as hard and from another seed. In rev-vdW-DF2 its top was over 0.1 eV lower (about 14% of a typical barrier) in 24, and that much higher in 11. Only 10 of the lower ones were converged saddles that lead to the products, and those were at most 0.5 eV lower.", "As a test of the program alone, VASP made r²SCAN+rVV10 single points on the same structures for 1099 steps of smaller fragments without spin. Its barriers differed from our DFT code's by a mean 0.004 eV (0.6% of their mean size), and by at most 0.03."], "outcome": "The top is a saddle that was converged on DFT's forces, with a negative curvature along its mode. DFT relaxations from its two sides gave the structures before and after it. Those could stop at 0.05 eV/Å, so either may be a shelf and no true minimum.", "top_above_the_reactants_eV": {"rev-vdW-DF2": 0.0, "r²SCAN+rVV10": 0.02, "optB88-vdW": 0.0, "RPBE": -0.08, "range": "0.10 eV, of values near zero (0.02 eV without RPBE)"}, "reaction_energy_eV": {"rev-vdW-DF2": -2.98, "r²SCAN+rVV10": -3.17, "optB88-vdW": -2.94, "RPBE": -1.96, "range": "1.21 eV, 44% of their mean size (0.23 eV without RPBE)", "signs": "agree"}, "rates": {"about": "By transition-state theory, at kT/h over the highest in free energy of the top and the two sides, with no tunnelling, diffusion or count of equivalent paths. Where two fragments meet, a constant is per site, and is to be multiplied by both coverages. The adsorbate's atoms vibrate harmonically on a rigid slab, with imaginary modes and those under 50 cm⁻¹ raised to that, which understates the entropy of what is loosely bound.", "°C": [200, 300, 400], "forward": {"rev-vdW-DF2_zero_point_change_to_the_top_eV": -0.01, "rev-vdW-DF2_prefactor_over_the_top_at_300_°C_per_s": "3.1e+12", "log10_rate_constant_per_s": {"rev-vdW-DF2": [12.6, 12.6, 12.6], "r²SCAN+rVV10": [12.4, 12.5, 12.5], "optB88-vdW": [12.6, 12.6, 12.6], "RPBE": [13.0, 13.1, 13.1], "range": [0.6, 0.6, 0.6], "range_without_RPBE": [0.2, 0.1, 0.1]}}, "backward": {"rev-vdW-DF2_zero_point_change_to_the_top_eV": -0.07, "rev-vdW-DF2_prefactor_over_the_top_at_300_°C_per_s": "4.2e+13", "log10_rate_constant_per_s": {"rev-vdW-DF2": [-17.5, -12.0, -8.1], "r²SCAN+rVV10": [-19.6, -13.8, -9.7], "optB88-vdW": [-17.0, -11.6, -7.8], "RPBE": [-6.1, -2.5, 0.1], "range": [13.5, 11.3, 9.8], "range_without_RPBE": [2.6, 2.2, 1.9]}}}, "in_rev-vdW-DF2": {"apart": {"Ta(N(CH3)2)5(NH3)*": "H to 1 Ta (×2); C to 1 Ta; N to 1 Ta", "Ta(N(CH3)2)4(NH3)*": "Ta to 1 N and 2 Ta; N to 1 Ta (×2); C to 1 Ta; H to 1 Ta", "N(CH3)2*": "N to 1 Ta"}, "along_the_path": {"before": {"eV_against_the_top_on_the_structures_mesh": 0.0, "parting_Ta1–N42_Å": 2.67, "bonded": "H to 1 Ta (×2); C to 1 Ta; N to 1 Ta"}, "top": {"eV_against_the_top_on_the_structures_mesh": 0.0, "parting_Ta1–N42_Å": 2.9, "bonded": "H to 1 Ta (×2); C to 1 Ta; N to 1 Ta"}, "after": {"eV_against_the_top_on_the_structures_mesh": -1.09, "parting_Ta1–N42_Å": 6.43, "bonded": "H to 1 Ta; N to 1 Ta"}}, "at_the_top": {"bonds_to_the_slab_Å": {"H4–Ta(s)": [2.27], "C38–Ta(s)": [2.57], "H41–Ta(s)": [2.12], "N42–Ta(s)": [2.2]}, "own_bonds_Å": {"Ta1–N6": 2.06, "C2–N6": 1.45, "N6–C7": 1.47, "Ta1–N15": 2.0, "C11–N15": 1.46, "N15–C16": 1.46, "Ta1–N24": 2.02, "C20–N24": 1.45, "N24–C25": 1.46, "Ta1–N33": 2.07, "C29–N33": 1.47, "N33–C34": 1.46, "C38–H41": 1.17, "C38–N42": 1.45, "N42–C43": 1.48, "Ta1–N47": 2.24}, "bader_charge_e": 0.04, "bader_charges_e": {"Ta1": 2.53, "C2": 0.33, "N6": -1.12, "C7": 0.31, "C11": 0.33, "N15": -1.11, "C16": 0.34, "C20": 0.34, "N24": -1.14, "C25": 0.34, "C29": 0.32, "N33": -1.12, "C34": 0.32, "C38": 0.24, "N42": -1.12, "C43": 0.3, "N47": -1.15}, "work_function_eV": {"clean": 4.27, "with_it": 3.0}, "d_band_centre_of_the_bonded_atoms_when_clean_eV": 0.78, "largest_move_of_a_slab_atom_Å": 0.21, "wavenumbers_cm-1": "33i 31 34 47 65 69 75 82 99 110 122 126 133 146 155 163 171 179 189 203 204 219 221 224 232 236 238 246 258 262 267 279 284 284 296 306 314 317 326 337 359 361 371 375 384 412 453 455 523 531 535 543 661 707 853 923 937 943 962 1016 1018 1021 1029 1036 1048 1056 1063 1064 1070 1099 1103 1105 1106 1115 1117 1120 1121 1122 1127 1158 1216 1222 1228 1233 1310 1313 1315 1377 1383 1387 1393 1401 1402 1409 1412 1413 1415 1420 1427 1429 1430 1434 1436 1437 1439 1442 1443 1446 1452 1454 1456 1459 1460 1467 1528 1530 1585 2193 2527 2844 2865 2868 2869 2876 2878 2882 2885 2891 2900 2901 2904 2905 2909 2914 2920 2925 2929 2972 2995 3015 3023 3025 3027 3029 3043 3050 3052 3054 3059 3375", "structure_Å": "Ta1 0.00 0.00 3.84; C2 -2.54 1.25 2.52; H3 -3.51 1.53 2.98; H4 -2.83 0.96 1.45; H5 -1.90 2.14 2.51; N6 -1.94 0.11 3.17; C7 -2.96 -0.94 3.31; H8 -2.55 -1.83 3.78; H9 -3.39 -1.22 2.33; H10 -3.80 -0.56 3.93; C11 0.73 2.56 5.38; H12 1.70 2.27 4.96; H13 0.82 2.62 6.48; H14 0.48 3.57 5.01; N15 -0.31 1.61 4.98; C16 -1.59 2.07 5.50; H17 -2.40 1.39 5.23; H18 -1.83 3.08 5.11; H19 -1.56 2.15 6.61; C20 0.56 -2.74 5.28; H21 0.98 -2.78 6.30; H22 -0.04 -3.66 5.14; H23 1.39 -2.75 4.57; N24 -0.25 -1.54 5.12; C25 -1.27 -1.48 6.16; H26 -1.91 -0.60 6.04; H27 -1.91 -2.38 6.14; H28 -0.80 -1.44 7.17; C29 2.56 -0.21 5.50; H30 1.75 -0.39 6.21; H31 3.27 -1.06 5.53; H32 3.12 0.69 5.85; N33 2.04 0.00 4.14; C34 3.17 0.36 3.29; H35 4.02 -0.33 3.44; H36 2.91 0.31 2.22; H37 3.54 1.38 3.51; C38 1.83 -2.53 1.97; H39 2.43 -2.04 2.75; H40 1.81 -3.63 2.13; H41 2.54 -2.40 1.04; N42 0.53 -1.93 1.74; C43 -0.57 -2.86 2.06; H44 -0.44 -3.85 1.59; H45 -0.67 -3.00 3.15; H46 -1.52 -2.44 1.70; N47 0.57 1.33 2.14; H48 1.24 0.88 1.45; H49 -0.21 1.57 1.49; H50 0.99 2.22 2.44; Ta(s) -2.42 1.96 -0.54; Ta(s) 1.10 -1.75 -0.37"}}, "notes": ["Whatever has over nine atoms other than H is in a wider cell than the rest. Each energy is taken against its own cell's clean slab.", "In RPBE the top lies below the reactants or the products, so the barrier is only the rise to the higher of those."], "run_times": ["a search for a fragment's poses with the learned potential PET-MAD (218 atoms): 3,337 s on 16 vCPUs (AMD EPYC).", "a search for a step's saddles with the learned potential PET-MAD (218 atoms): 3,080 s on 16 vCPUs (AMD EPYC).", "rev-vdW-DF2 search for a saddle and its ends in our DFT code, with the learned potential PET-MAD choosing the steps, 2 runs (218 atoms): 5,544 to 14,160 s each on 16 vCPUs (AMD EPYC, Intel Xeon).", "rev-vdW-DF2 relaxation of a slab in our DFT code (168 atoms): 202 s on 16 vCPUs (Intel Xeon).", "a run of our DFT code that needed more memory, 2 runs (168 to 218 atoms): 372 to 396 s each on 16 vCPUs (AMD EPYC, Intel Xeon).", "rev-vdW-DF2 single point on a slab in our DFT code, with a search for lower electronic states, 2 runs (168 to 218 atoms): 668 to 2,565 s each on 32 vCPUs (Intel Xeon).", "r²SCAN+rVV10 single point on a slab in our DFT code, with a search for lower electronic states, 2 runs (168 to 218 atoms): 951 to 1,200 s each on 16 vCPUs (Intel Xeon).", "optB88-vdW single point on a slab in our DFT code, with a search for lower electronic states, 2 runs (168 to 218 atoms): 178 to 269 s each on 16 vCPUs (AMD EPYC).", "RPBE single point on a slab in our DFT code, with a search for lower electronic states, 2 runs (168 to 218 atoms): 332 to 378 s each on 16 vCPUs (Intel Xeon).", "rev-vdW-DF2 single point on a slab in our DFT code, with a search for lower electronic states (168 atoms): 150 s on 16 vCPUs (AMD EPYC).", "searches for saddles and their ends with a learned potential, and not DFT (218 atoms): 52 s on one shared H100.", "rev-vdW-DF2 force constants of an adsorbate by finite differences in our DFT code, 9 runs (218 atoms): 3,641 to 11,002 s each on 16 vCPUs (AMD EPYC, Intel Xeon)."]}